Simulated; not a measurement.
{"formula": "BaYb6Si7O24", "space_group": "P2_1/m", "property": "relaxed structure and formation energy", "method": {"name": "r²SCAN", "program": "our DFT code", "known_error": "On oxides and halides in our tests, it missed measured formation enthalpies by 0.07 eV per atom and volumes by 1% on average. Its competing phases and elements may have used any of our builds. Put on one zero, their energies agreed within 0.13 meV per atom in nine of ten, but about one magnetic run in fifty ended in another state."}, "notes": ["The values with spin–orbit coupling rest on a further run, with no atom moved and the spins started along c. All the others leave it out. In our tests on six compounds, our DFT code and VASP differed by 0.01 eV per atom on average in the coupling's effect on the formation energy.", "The hull is built from a list of measured and predicted phases of these elements, in the same method. Most of those were relaxed by a learned potential and then loosely by DFT, which in a few left the potential's cell as it was.", "A label such as Yb1 counts that element's sites, in the structure's order.", "The formation energy is relative to bcc Ba, fcc Yb, diamond Si and O₂ molecules.", "Our list of phases has no other structure of this formula, so none was compared.", "r²SCAN binds trivalent Yb too weakly, by about 0.6 eV for each Yb atom beyond its usual error, and divalent YbCl₂ by 0.4, in our tests against measurement. It also puts Yb's filled 4f levels too high, which narrows the gap of a compound of divalent Yb or closes it.", "Beside the open 4f shell of trivalent Ce, Eu or Yb, the gap in r²SCAN usually opens at the 4f levels, and was 4 to 8 times too narrow in our tests on five oxides.", "With spin–orbit coupling a gap in r²SCAN is usually too narrow, so it needn't be nearer the real one than the gap without.", "r²SCAN can choose the wrong magnetic order, or give one to a crystal that really has none."], "caution": "Some of these results are doubtful; see the notes after them.", "values": {"formation_energy_eV_per_atom": -3.298, "energy_above_hull_meV_per_atom": 0, "cohesive_energy_eV_per_atom": 6.33, "band_gap_eV": 0.87, "gap_is_direct": false, "least_direct_gap_eV": 0.9, "density_g_per_cm3": 5.93, "volume_Å3_per_atom": 12.94, "magnetic_order": "ferrimagnetic", "kind_of_order_is_decided_in_this_method": false, "net_moment_μB_per_formula_unit": 2.0, "formation_energy_with_spin_orbit_eV_per_atom": -3.318, "band_gap_with_spin_orbit_eV": 0.72, "dimensions_of_bonding": 3, "is_polar": false, "nearest_neighbours_Å": {"Si–O": 1.61, "Yb–O": 2.17, "Ba–O": 2.69}, "neighbours": {"Ba": "10 O at 2.69 to 3.42 Å [2 more O at 3.65 Å]", "Yb1, Yb2 and Yb3": "6 O at 2.17 to 2.35 Å", "Si1, Si2, Si3 and Si4": "4 O at 1.61 to 1.67 Å [SiO₄ tetrahedron, angles 103 to 115°]", "O1 and O2": "1 Si at 1.62 Å, 2 Yb at 2.28 to 2.35 Å and 1 Ba at 2.87 to 2.91 Å", "O3": "2 Si at 1.64 and 1.67 Å (136° apart) and 1 Ba at 3.09 Å", "O4": "2 Si at 1.63 Å (166° apart)", "O5 and O10": "1 Si at 1.61 Å, 1 Yb at 2.17 Å and 1 Ba at 2.69 to 2.90 Å", "O6, O7, O8, O9, O11 and O12": "1 Si at 1.62 to 1.64 Å and 2 Yb at 2.19 to 2.28 Å", "O13": "1 Si at 1.64 Å, 2 Yb at 2.24 and 2.32 Å and 1 Ba at 3.42 Å"}, "shortest_distances_of_other_pairs_Å": {"Si–Si": 3.07, "Yb–Si": 3.39, "Yb–Yb": 3.41, "Ba–Si": 3.45, "Ba–Yb": 3.86}, "lowest_mixture_of_other_formulas": [{"formula": "Yb2Si2O7", "space_group": "C2/m", "share_of_atoms": 0.579, "formation_energy_eV_per_atom": -3.295, "structure_is_from": "the Materials Project"}, {"formula": "BaYb2Si3O10", "space_group": "P2_1/m", "share_of_atoms": 0.421, "formation_energy_eV_per_atom": -3.299, "structure_is_from": "the Materials Project"}], "energy_above_that_mixture_meV_per_atom": -2}, "measured": ["Measured at an unlisted temperature: a = 5.517 Å, b = 27.260 Å, c = 6.815 Å and β = 106.73° (Wierzbicka-Wieczorek and Kolitsch, European Journal of Mineralogy 25, 509, 2013; COD 9017212). The relaxed volume is 0.2% larger. In the measured cell, the relaxed fractional coordinates put every atom within 0.04 Å of its measured place.", "Measured: volume 12.92 Å³/atom (diffraction)."], "structure": {"cell": {"a": 5.524, "b": 27.309, "c": 6.818, "beta": 107.06}, "sites": [["Ba", "2e", 0.2194, 0.25, 0.1024], ["Yb", "4f", 0.281, 0.0985, 0.4101], ["Yb", "4f", 0.3203, 0.5428, 0.8185], ["Yb", "4f", 0.3785, 0.6844, 0.2302], ["Si", "2e", 0.0414, 0.25, 0.5735], ["Si", "4f", 0.1775, 0.1126, 0.8871], ["Si", "4f", 0.2218, 0.5258, 0.2985], ["Si", "4f", 0.2519, 0.6675, 0.7022], ["O", "2e", 0.3349, 0.25, 0.7122], ["O", "2e", 0.8441, 0.25, 0.7092], ["O", "4f", -0.0047, 0.2023, 0.4211], ["O", "4f", 0.0057, 0.0646, 0.7964], ["O", "4f", 0.0077, 0.1596, 0.9001], ["O", "4f", 0.0839, 0.0255, 0.3244], ["O", "4f", 0.1212, 0.6154, 0.7234], ["O", "4f", 0.3484, 0.1236, 0.7316], ["O", "4f", 0.3598, 0.0958, 0.111], ["O", "4f", 0.3869, 0.6943, 0.9164], ["O", "4f", 0.3897, 0.5188, 0.1398], ["O", "4f", 0.3927, 0.5477, 0.5163], ["O", "4f", 0.4445, 0.6643, 0.5605]], "relaxed_in": "r²SCAN", "before_relaxation": {"source": "a measured one from the Crystallography Open Database", "space_group": "P2_1/m", "cell": {"a": 5.517, "b": 27.26, "c": 6.815, "beta": 106.73}, "sites": [["Ba", "2e", 0.2214, 0.25, 0.1061], ["Yb", "4f", 0.2815, 0.0989, 0.4102], ["Yb", "4f", 0.3173, 0.5426, 0.8192], ["Yb", "4f", 0.3754, 0.6843, 0.2292], ["Si", "2e", 0.0442, 0.25, 0.5743], ["Si", "4f", 0.1793, 0.1119, 0.8862], ["Si", "4f", 0.2218, 0.5258, 0.2999], ["Si", "4f", 0.2497, 0.6678, 0.7023], ["O", "2e", 0.3395, 0.25, 0.7125], ["O", "2e", 0.8499, 0.25, 0.71], ["O", "4f", 0.0005, 0.2022, 0.4224], ["O", "4f", 0.0084, 0.064, 0.796], ["O", "4f", 0.009, 0.1588, 0.8986], ["O", "4f", 0.0869, 0.0256, 0.3263], ["O", "4f", 0.1221, 0.6157, 0.7256], ["O", "4f", 0.3492, 0.1232, 0.7295], ["O", "4f", 0.3602, 0.0953, 0.1096], ["O", "4f", 0.381, 0.6951, 0.9155], ["O", "4f", 0.3899, 0.5189, 0.141], ["O", "4f", 0.3904, 0.5479, 0.5153], ["O", "4f", 0.4452, 0.665, 0.5629]]}}, "notes_on_the_results": {"notes": ["DFT reaches this structure both by itself and after a learned potential has taken the relaxation's first steps. No distortion of lower symmetry was looked for, except any that an order of spins or orbitals brings, so the crystal may be unstable against one.", "Through its 10 O, Ba shares edges with 4 Yb and 4 Si, and corners with 4 Yb and 4 Si. Through its 6 O, Yb1 shares edges with 3 Yb, and corners with 1 Ba and 6 Si. Through its 6 O, Yb2 shares edges with 3 Yb, and corners with 6 Si. Through its 6 O, Yb3 shares edges with 2 Ba and 2 Yb, and corners with 1 Ba and 6 Si. Through its 4 O, each Si shares edges with 0 to 2 Ba, and corners with 0 to 1 Ba, 4 to 6 Yb and 1 to 2 Si (Si–O–Si 136 to 166°).", "The relaxed crystal is itself among the listed phases, one from the Materials Project, and the Materials Project or the COD lists a sample in its space group.", "The magnetic order is undecided, since the lowest states are too close to rank with confidence.", "The band gap is indirect, from a point near k = (0.29, 0, 0.02) to the zone-boundary point k = (0, 0, 0.5). Both edges of the gap belong to the minority spin. The least direct gap within one spin lies at a point near k = (0.3, 0.08, 0.04). Here k is in the reciprocal axes of the conventional cell.", "Its band edges weren't searched for again with spin–orbit coupling, so its gap with that may be too wide."]}, "run_times": {"relaxation_and_ground_state": ["The learned potential PET-MAD, first guess at the structure, which DFT may not use (76 atoms): 26 s on 4 vCPUs (Intel Xeon).", "Our DFT code, r²SCAN single point, 71 runs: from 25 s (76 atoms, 24 k-points, light settings) to 3.9 min (76 atoms, 80 k-points, spin-polarised) on 16 vCPUs, summing to 1.8 h.", "Our DFT code, r²SCAN relaxation, 3 runs (76 atoms, spin-polarised): from 62 s (12 k-points, 5 steps) to 2.6 min (20 k-points, 7 steps) on 16 vCPUs (AMD EPYC), summing to 5.9 min.", "Our DFT code, r²SCAN single point with band energies, 3 runs (76 atoms, spin-polarised): from 72 s (20 k-points, bands at 20 k-points) to 2.8 min (40 k-points, bands at 71 k-points) on 16 vCPUs (AMD EPYC), summing to 5.8 min.", "Our DFT code, r²SCAN+SOC single point with band energies (76 atoms, 20 k-points, bands at 20 k-points): 5.5 min on 16 vCPUs (AMD EPYC).", "Together these used 33 vCPU-hours."]}}